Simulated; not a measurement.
{"formula": "Ga2SbP", "space_group": "I-42d", "property": "point defect", "of": {"defect": "O on P's site"}, "method": {"name": "r²SCAN supercell at one k-point, searched from several starting structures in PBEsol, corrected for its size, and set against HSE06's band edges", "program": "VASP 6.6.1, with our DFT code for the band edges and the permittivity, and pydefect 0.10.1 for the correction"}, "notes": ["O₂ is taken as no richer than at 1000 K and 1 bar, and all else is at 0 K.", "The remaining notes are on the crystal's structure and ground state.", "The gap in r²SCAN is typically 20 to 30% too narrow, by our tests.", "With spin–orbit coupling a gap in r²SCAN is usually too narrow, so it needn't be nearer the real one than the gap without."], "caution": "Some of these results are doubtful; see the notes after them.", "structure": {"cell": {"a": 5.795, "c": 11.494}, "sites": [["Ga", "8d", 0.2872, 0.25, 0.125], ["Sb", "4a", 0, 0, 0], ["P", "4b", 0, 0, 0.5]], "relaxed_in": "r²SCAN", "starting_structure": "a calculated one from the Alexandria database"}, "values": {"host_band_gap_eV": 1.6, "stable_charges": [1, -1], "transition_levels": [{"charges": "+1/-1", "above_valence_band_eV": 0.63, "below_conduction_band_eV": 0.97}], "formation_energy_with_fermi_level_at_valence_band_top_eV": {"+1": 1.5, "0": 2.4, "-1": 2.77, "-2": 4.68, "-3": 6.25}, "formation_energy_with_fermi_level_in_mid_gap_eV": 1.97, "growth_for_these_energies": {"favours_the_defect": "most", "chemical_potentials_from_elements_at_0_K_eV": {"O": -3.36, "P": -0.87}, "in_equilibrium_with": ["the phases into which the crystal would decompose, in its place", "solid GaP from the Materials Project", "solid GaO from our own calculations"]}, "capture_of_a_carrier": {"charge_before": 0, "captures": "hole", "zero_phonon_line_eV": 0.9, "relaxation_energy_eV": 0.3, "mean_phonon_energy_meV": 14, "huang_rhys_factor": 21.2, "classical_barrier_to_nonradiative_capture_eV": 0.3, "emission_peak_if_radiative_eV": 0.6, "emission_width_at_300_K_eV": 0.3}}, "ground_state": {"method": "r²SCAN", "program": "our DFT code", "energy_above_hull_meV_per_atom": 37, "magnetic_order": "none"}, "notes_on_the_results": {"notes": ["Charges from +1 to −3 were calculated, in a supercell of 48 atoms whose images lie 10.8 Å apart. There, at one mean-value k-point, away from Γ, VASP relaxed 20 defect structures with PBEsol, and then, with r²SCAN, the best at each charge that the defect held. A relaxation stops, often at its first step in the second functional, once it is predicted to gain under 4 meV more in the first or 8 meV in the second, and that gain is counted. One that runs out of steps may have up to 50 meV left. The size correction (after Kumagai and Oba) uses a static permittivity of 14.0.", "Aligned by the mean electrostatic potential, HSE06's valence-band top lies 0.19 eV below r²SCAN's, and its conduction-band bottom 0.19 eV above r²SCAN's, whose gap is 1.21 eV with the supercell's settings. These values leave out spin–orbit coupling, which narrows the ground state's gap by 0.10 eV. Unless it is said below, a deep level stays put while those edges move, so its depth changes by that edge's shift.", "The level (+1/−1) takes more than one electron at once (negative U), and there the charge 0 lies 0.27 eV higher.", "At a charge of +1, it has 3 Ga at 2.02 Å, where P had 4 Ga at 2.38 Å (of which 1 Ga is now 3.24 Å away), and lies 0.4 Å off the site. At a charge of −1, it has 3 Ga at 1.92 to 2.12 Å, where P had 4 Ga at 2.38 Å (of which 1 Ga is now 3.12 Å away), and lies 0.8 Å off the site, and one Ga atom has moved 0.9 Å towards the defect's site.", "At a charge of −3 it or the atoms near it can rearrange, but the best such structure that was found misses being stable by 0.29 eV where it comes nearest: it has 3 Ga at 1.88 to 2.10 Å, where P had 4 Ga at 2.38 Å (of which 1 Ga is now 3.21 Å away), and lies 1.1 Å off the site, and 2 Ga atoms have moved 0.9 Å towards the defect's site.", "These energies put the crystal 37 meV per atom above its competing phases of other formulas, so it is taken as level with them, which narrows the chemical potentials' range or fixes them.", "At a charge of 0 the defect can capture a hole from the valence-band top, which frees 0.90 eV. The atoms then move, by 7.2 amu^½ Å in mass-weighted distance, and give 0.30 eV to phonons, so the emission peaks at 0.60 eV. Of that relaxation, 0.04 eV is the correction for the cell's size, mostly for the ions' polarisation beyond it. The motion and its forces are only those within the cell. By the forces that set off that motion, the phonons' mean energy is 14 meV, and so the Huang–Rhys factor is 21. That makes the band 0.15 eV wide at half its height in the cold, and 0.30 eV at 300 K. The two states' parabolas cross 0.30 eV up, which is the classical barrier to capture without light. Any error in HSE06's gap passes into these energies. This capture is at the level (+1/0), 0.90 eV above the valence-band top and 0.70 eV below the conduction-band bottom. That isn't among the levels above, since the state at a charge of 0 misses being stable by 0.27 eV where it comes nearest. In that state, with one unpaired electron and 46% of the atoms' spin on four Ga and one O, it has 4 Ga at 2.12 to 2.15 Å, where P had 4 Ga at 2.38 Å. Stiff modes rule the phonons' mean energy, so the Huang–Rhys factor is a lower bound. In our tests in GaN, this method's emission peaks were 0.15 to 0.9 eV too low.", "At a charge of −2, where it isn't stable, the last carriers may be the band's own, which only so small a cell holds near the defect. Only the nearest neighbours are listed, so longer bonds may be left out."], "on_the_method": {"known_error": "Twenty donors' levels were 0.15 eV from measured ones on average, but the seven deeper than 0.1 eV were 0.4 off and the worst 1.4; formation energies were 0.5 eV off for Schottky and Frenkel pairs, nearly all in halides, and a like calculation of neutral oxygen vacancies was 0.8 eV off."}}, "run_times": {"this_property": ["Our DFT code, r²SCAN single point (8 atoms, 75 k-points): 10 s on 4 vCPUs (Intel Xeon Platinum 8259CL).", "Our DFT code, HSE06 single point with band energies (8 atoms, 75 k-points, bands at 3 k-points): 62 s on 16 vCPUs (Intel Xeon).", "Our DFT code, r²SCAN single point with band energies (8 atoms, 5×5×5 k-mesh, bands at 4 k-points): 13 s on 4 vCPUs (Intel Xeon Platinum 8259CL).", "Our DFT code, r²SCAN DFPT Γ-point phonons, permittivity and Born charges with their ground state (8 atoms, 147 k-points, 9×9×9 k-mesh for the density and further k-points of its own for the field's response): 66 s on 16 vCPUs (AMD EPYC).", "pydefect, finite-size charge corrections, 22 runs: 2 to 3 s each on 4 vCPUs (Intel Xeon), summing to 50 s.", "Its runs, timed or not, include those on the perfect crystal, and any on an element, but not those behind its hull of competing phases."]}}